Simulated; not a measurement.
{"formula": "Mn2N", "space_group": "Cmcm", "property": "altermagnetism and spin splitting", "method": {"name": "r²SCAN", "program": "dft", "known_error": "Its classing of a given order agreed with a second analysis for all 137 antiferromagnets in our tests, so it is as sure as the calculated order and structure."}, "notes": ["These values belong to the calculated collinear order, which may well not be the real one, and another order would have others.", "The remaining notes are on the crystal's structure and ground state.", "r²SCAN can give a metal moments that are too large, or that the real one lacks, and can choose the wrong order.", "r²SCAN's large moments on Mn made several metals' volumes over 5% too large in our tests."], "caution": "The crystal's structure or ground state is in some doubt; see the notes after the results.", "structure": {"cell": {"a": 2.973, "b": 4.792, "c": 9.333}, "sites": [["Mn", "8f", 0, 0.1882, 0.1165], ["N", "4c", 0, 0.5188, 0.25]], "relaxed_in": "r²SCAN", "starting_structure": "a calculated one from the Alexandria database"}, "values": {"is_altermagnet": false, "largest_spin_moment_within_a_sphere_μB": 3.22, "best_other_order_less_best_altermagnet_meV_per_magnetic_atom": null}, "measured": ["Measured on Mn2N (orthorhombic, Pbcn): ordered moment 1.6 μB (for Mn, 120 K)."], "ground_state": {"method": "r²SCAN", "program": "dft", "energy_above_hull_meV_per_atom": 61, "magnetic_order": "antiferromagnetic"}, "notes_on_the_results": {"notes": ["In the calculated order, spins are opposed in all of the Mn–Mn pairs at 2.49 Å and in all at 2.70 Å. The real crystal's pattern can be another.", "It isn't an altermagnet, since a translation takes one spin's atoms to the other's, which makes the two spins' bands the same at every k-point.", "The remaining notes are on the crystal's structure and ground state.", "The crystal's relaxation began in space group P6_3/mmc with 6 atoms in the primitive cell, and didn't keep that symmetry.", "Another structure of this formula, one built by analogy in space group P4_2/mnm, lies 56 meV per atom below the crystal.", "Another structure of this formula, one from the Materials Project in space group Pbcn, lies 24 meV per atom below the crystal.", "The ground state's bands, in r²SCAN, touch or overlap only slightly, and that functional can close a real gap."]}}